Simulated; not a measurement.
{"formula": "CeO2", "space_group": "Fm-3m", "property": "relaxed structure and ground state", "method": {"name": "RPBE", "program": "dft", "in_general": "The crystal is relaxed with density functional theory in a plane-wave PAW code, using RPBE, a GGA functional, with spin. DFT starts from a learned potential's guess (PET-MAD or PET-OMat) where that lies near the starting structure, and from the starting structure too where the guess goes far. A few collinear magnetic orders are tried wherever a moment survives, and the relaxation keeps the starting symmetry unless such an order lowers it. All this is at 0 K, for perfectly ordered crystals, without zero-point energy, spin–orbit coupling, a Hubbard U or long-range dispersion forces."}, "structure": {"cell": {"a": 5.506}, "sites": [["Ce", "4a", 0, 0, 0], ["O", "8c", 0.25, 0.25, 0.25]], "relaxed_in": "RPBE", "starting_structure": "a measured one from the Crystallography Open Database", "before_relaxation": {"space_group": "Fm-3m", "cell": {"a": 5.41}, "sites": [["Ce", "4a", 0, 0, 0], ["O", "8c", 0.25, 0.25, 0.25]]}}, "values": {"volume_Å3_per_atom": 13.91, "density_g_per_cm3": 6.85, "formation_energy_eV_per_atom": -3.255, "band_gap_eV": 1.84, "least_direct_gap_eV": 1.91, "magnetic_order": "none"}, "measured": ["Measured at 295 K: a = 5.410 Å (Artini et al., Inorganic Chemistry, 2015; COD 4343161). The relaxed volume is 5.4% larger."], "notes_on_the_results": {"notes": ["Relaxed CeO₂: space group Fm-3m, 3 atoms in the primitive cell, 13.91 Å³ per atom, 6.85 g/cm³", "Neighbours: Ce has 8 O at 2.38 Å [CeO₈ cube]. O has 4 Ce at 2.38 Å. The shortest Ce–Ce distance is 3.89 Å.", "Formation energy: −3.255 eV per atom, from fcc Ce (space group Fm-3m) and O₂ molecules.", "Magnetism: no moments survive from a start with parallel spins.", "Band gap (RPBE): 1.84 eV, indirect, from a point near k = (0.53, 0.53, 0) to L. The least direct gap is 1.91 eV, at a point near k = (0.55, 0.55, 0). Here k is in the reciprocal axes of the conventional cell."]}, "run_times": {"this_calculation": ["RPBE single point, 2 runs (3 atoms): 3 s (1,024 k-points) and 5 s (6×6×6 k-mesh, spin-polarised) on 4 vCPUs (Intel Xeon).", "RPBE relaxation (3 atoms, 6×6×6 k-mesh, 5 steps): 6 s on 4 vCPUs (Intel Xeon).", "RPBE single point with band energies, 2 runs (3 atoms, 6×6×6 k-mesh): 1 s (bands at 22 k-points) and 3 s (bands at 69 k-points) on 4 vCPUs (Intel Xeon).", "Together these used 72 vCPU-seconds."]}}